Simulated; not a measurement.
{"formula": "TlGaSe2", "space_group": "C2/c", "property": "the gap and the moments in a hybrid functional", "method": {"name": "a hybrid functional, starting from the crystal as relaxed in r²SCAN+rVV10", "program": "dft", "settings": {"hybrid": "r2SCANh"}, "run_in": "r²SCANh", "as_run": ["The DFT code calculated the crystal as relaxed in r²SCAN+rVV10, with no atom moved, in r²SCANh, which has 10% exact exchange at every range, with the rest of exchange and correlation from r²SCAN."], "in_general": "Bands and any moments are made self-consistent in the hybrid from the ground state's magnetic order, with atoms held and without spin–orbit coupling. The less a crystal screens, the more exact exchange it needs. In our tests against 125 nonmagnetic solids' measured gaps, HSE06 was mostly nearer where PBE0 gave under 5 eV, which averaged 0.5 too wide. PBE0 was nearer above. Beyond 6.5 eV both fell short. The DFT code gives the levels and the moments, and our own scripts find the band edges among them.", "caveats": ["Spin–orbit coupling, which is left out, may narrow this gap. In our tests on 202 insulators with thallium, pooled over methods from PBE and r²SCAN to hybrids and G₀W₀, it took 0.15 eV off the gap in the median, and up to 1.0."]}, "notes": ["The DFT code calculated the crystal as relaxed in r²SCAN+rVV10, with no atom moved, in r²SCANh, which has 10% exact exchange at every range, with the rest of exchange and correlation from r²SCAN."], "structure": {"cell": {"a": 10.753, "b": 10.746, "c": 15.628, "beta": 100.84}, "sites": [["Tl", "8f", 0.0471, 0.2002, 0.391], ["Tl", "8f", 0.2165, 0.4426, 0.119], ["Ga", "8f", 0.0999, 0.1839, 0.6622], ["Ga", "8f", 0.1475, 0.4311, 0.8405], ["Se", "4e", 0, 0.4337, 0.25], ["Se", "4e", 0, 0.9546, 0.25], ["Se", "8f", 0.0499, 0.306, 0.9361], ["Se", "8f", 0.2045, 0.0632, 0.5667], ["Se", "8f", 0.2391, 0.1936, 0.2469]], "relaxed_in": "r²SCAN+rVV10", "starting_structure": "a measured one from the Crystallography Open Database"}, "values": {"band_gap_by_r²SCANh_in_eV": 2.0}, "notes_on_the_results": {"notes": ["Band gap (r²SCANh): 2.00 eV, indirect, from Γ to a point near k = (0, 0.24, 0). At their nearest, the two edges' k-points lie 0.14 Å⁻¹ apart. The least direct gap is 2.10 eV, at a point near k = (0, 0.13, 0). Spin–orbit coupling, which is left out, may narrow this gap. In our tests on 202 insulators with thallium, pooled over methods from PBE and r²SCAN to hybrids and G₀W₀, it took 0.15 eV off the gap in the median, and up to 1.0. r²SCAN+rVV10's own gap is 1.52 eV, and its least direct gap is 1.61 eV. Here k is in the reciprocal axes of the conventional cell."]}, "run_times": {"this_calculation": ["r²SCANh single point with band energies (32 atoms, 12 k-points, bands at 5 k-points): 1.9 min on 32 vCPUs (AMD EPYC)."]}}